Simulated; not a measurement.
{"reaction": "La(NMe2)3 → LaH(NMe2)2 + MeN=CH2", "what": "β-Hydride elimination from NMe2 in tris(dimethylamido)lanthanum, in the gas", "ligands": {"NMe2": "dimethylamido"}, "about": "Each species is calculated as one uncharged molecule in vacuum, in its lowest form found, whatever its form in a real solid, liquid or vapour. Molecules are chosen to fill series, and some have never been made.", "series": ["β-Hydride elimination from NMe2 in M(NMe2)3, in the gas", "β-Hydride elimination from X in LaX3, in the gas"], "method": {"program": "The DFT code, in Gaussian basis sets, with all electrons and scalar relativity (X2C).", "structures": "Shapes, conformers and spins were searched with the learned potential OrbMol-v2. The lowest few of each spin were then relaxed in PBE0-D3(BJ), which also gave the harmonic vibrations. That used x2c-TZVPPall on C and H, and the energies' basis on other atoms.", "energies": "Single points on those structures, each with a search for lower electronic states, in x2c-TZVPPall (quadruple zeta from K on) with added diffuse functions, and with no counterpoise correction. Open shells are unrestricted, and so is a singlet where that lowers it. Each species has the spin that is lowest in ωB97M-V, which is the main method. ωB97M(2) is a double hybrid.", "CCSD(T)": "On restricted Hartree–Fock orbitals, in x2c-TZVPPall, plus MP2's change on going to x2c-QZVPPall with added diffuse functions. Hf to Hg instead have cc-pwCVTZ-PP and cc-pwCVQZ-PP, with core potentials. The valence is correlated, with any shells just under it, and the rest is frozen. It isn't extrapolated to a complete basis.", "thermal_terms": "An ideal gas at 1 bar, of rigid rotors with PBE0-D3(BJ)'s unscaled harmonic vibrations. The entropy of modes under about 100 cm⁻¹ is damped by Grimme's formula. Only one conformer counts, so entropies and free energies of floppy molecules are rough. All the methods share these terms, and the spin–orbit shift.", "charges_and_bond_orders": "Intrinsic charges and spin populations come from the DFT code's own form of intrinsic atomic orbitals, and bond orders are Wiberg–Mayer indices in similar orbitals.", "spin_orbit_coupling": "Its shift is that of self-consistent two-component PBE0, in a triple-zeta basis with spin–orbit core potentials on heavy atoms. A light degenerate radical has its first-order lowering instead, and a free F, Cl or Br atom has its hydride's shift plus that lowering (an atom's from the DFT code's built-in PBE atom)."}, "check_against_measurements": "This kind of step is unchecked, as the check had no such case. On 16 measured enthalpies of reductive elimination (of H2, CH4, SiH4 or a halogen, mostly from groups 13 and 14), ωB97M-V is off by a mean of 11 kJ/mol (3.7%), and passes the marks that were set beforehand.", "check_of_the_search": "Of 139 random reactions that were searched again, with 2.5 times the effort and other random starts, 0 of 263 species and 2 of 32 saddles came out over 4 kJ/mol lower. The largest fall in a barrier was 41 kJ/mol (13%). The reaction enthalpies moved by a mean of 0.1 kJ/mol (0.04%). That leaves out 1 whose repeat hadn't ended.", "products_less_reactants": {"enthalpy_at_298_K_kJ_per_mol": {"ωB97M-V": 185.8, "PBE0-D3(BJ)": 200.0, "r²SCAN-D4": 193.9, "ωB97M(2)": 190.4, "CCSD(T)": 188.3}, "agreement": "The 5 values agree on its sign. They span 14 kJ/mol, or 8% of ωB97M-V's.", "its_parts_kJ_per_mol": {"ωB97M-V electronic energy": 205.4, "spin–orbit shift": 0.0, "PBE0-D3(BJ) zero-point energy": -19.7, "heating to 298 K": 0.2}, "PBE0-D3(BJ)_entropy_at_298_K_J_per_mol_K": 178, "ωB97M-V_Gibbs_energy_at_1_bar_kJ_per_mol": {"298 K": 133, "500 K": 94, "700 K": 55}, "D3(BJ)_dispersion's_part_of_PBE0's_value_kJ_per_mol": 13.3}, "barrier": {"path": "One step, in the reactant's spin, in which a hydrogen moves from the ligand's β carbon to the centre, through a four-membered ring. No other mechanism was searched, and one may be faster.", "search": "It's the lowest found in 32 tries with the learned potential OrbMol-v2, refined in PBE0-D3(BJ). It was followed downhill to both sides in PBE0-D3(BJ) too.", "check_against_measurements": "This reaction counts as unchecked, as the check had too few cases like it. A check on 9 measured activation energies (of β-hydride elimination from alkyls of B, Al and Ga, and of the decay of SiH4, Si2H6 and GeH4) missed its marks, as only 5 gave a saddle in PBE0. With ωB97M-V added for such saddles, 9 of the same cases give one, and ωB97M-V is off by a mean of 10 kJ/mol (6.3%), and most on Si2H6, whose saddle lies under its products. Its changes between like molecules are 83% off, and too few are clear for a verdict.", "notes": ["In enthalpy the saddle lies below the separate products, so parting those takes more than this barrier."], "from_the_separate_reactants_to_the_saddle_without_tunnelling": {"enthalpy_at_298_K_kJ_per_mol": {"ωB97M-V": 107.1, "PBE0-D3(BJ)": 120.2, "r²SCAN-D4": 111.9, "ωB97M(2)": 110.0, "CCSD(T)": 107.2}, "agreement": "The 5 values agree on its sign. They span 13 kJ/mol, or 12% of ωB97M-V's.", "its_parts_kJ_per_mol": {"ωB97M-V electronic energy": 124.1, "spin–orbit shift": 0.1, "PBE0-D3(BJ) zero-point energy": -16.2, "heating to 298 K": -0.8}, "PBE0-D3(BJ)_entropy_at_298_K_J_per_mol_K": 6, "ωB97M-V_Gibbs_energy_at_1_bar_kJ_per_mol": {"298 K": 105, "500 K": 104, "700 K": 103}, "D3(BJ)_dispersion's_part_of_PBE0's_value_kJ_per_mol": -0.7}, "saddle_in_PBE0-D3(BJ)": {"imaginary_wavenumber_cm⁻¹": 133, "breaking": [{"bond": "C–H", "length_Å": 2.553, "order": 0.08}, {"bond": "La–N", "length_Å": 2.621, "order": 0.34}], "forming": [{"bond": "La–H", "length_Å": 2.21, "order": 0.72}], "moving_hydrogen's_intrinsic_charge_e": -0.38, "centre's_intrinsic_charge_e": 0.97, "atoms_Å": "La 0.000 0.000 0.000; C -2.704 2.036 -0.403; N -1.932 1.115 0.380; C -2.522 0.848 1.660; H -2.819 3.017 0.085; H -3.723 1.666 -0.608; H -2.225 2.214 -1.373; H -1.902 0.141 2.236; H -3.528 0.398 1.587; H -2.626 1.749 2.286; C -0.159 -3.064 0.254; N -1.035 -2.381 -0.362; C -2.430 -2.612 -0.062; H 0.805 -1.182 1.685; H 0.896 -2.925 0.035; H -0.414 -3.835 0.986; H -2.576 -3.404 0.680; H -2.885 -1.687 0.303; H -2.950 -2.881 -0.983; C 2.695 -0.122 -1.561; N 1.406 0.494 -1.695; C 1.284 1.269 -2.895; H 3.521 0.607 -1.509; H 2.750 -0.712 -0.630; H 2.931 -0.814 -2.386; H 2.012 2.096 -2.942; H 0.287 1.716 -2.966; H 1.434 0.666 -3.806"}}, "rates": {"method": "Transition-state theory for this one path, with no tunnelling or recrossing. It's capped where the step or its reverse would outrun the collisions of hard spheres 5 Å across. It's the forward rate alone, in the high-pressure limit, so a small molecule at a reactor's pressure can be far slower, and a surface far faster. The rates aren't checked against measurements, and an error of 10 kJ/mol changes one 8-fold at 300 °C. The methods share their entropies, whose error can be tenfold too, and isn't in the spread.", "200 °C": {"log10_of_the_rate_per_s": {"ωB97M-V": -1.2, "PBE0-D3(BJ)": -2.7, "r²SCAN-D4": -2.0, "ωB97M(2)": -1.7, "CCSD(T)": -1.4}, "spread_across_methods_in_powers_of_ten": 1.6, "in_ωB97M-V": {"set_by": "the products' parting", "ΔH_kJ_per_mol": 185, "log10_of_the_prefactor_of_exp(−ΔH/RT)_per_s": 19.3}}, "300 °C": {"log10_of_the_rate_per_s": {"ωB97M-V": 2.5, "PBE0-D3(BJ)": 1.2, "r²SCAN-D4": 1.7, "ωB97M(2)": 2.1, "CCSD(T)": 2.3}, "spread_across_methods_in_powers_of_ten": 1.3, "in_ωB97M-V": {"set_by": "the products' parting", "ΔH_kJ_per_mol": 184, "log10_of_the_prefactor_of_exp(−ΔH/RT)_per_s": 19.3}}, "400 °C": {"log10_of_the_rate_per_s": {"ωB97M-V": 5.0, "PBE0-D3(BJ)": 3.9, "r²SCAN-D4": 4.4, "ωB97M(2)": 4.7, "CCSD(T)": 4.8}, "spread_across_methods_in_powers_of_ten": 1.1, "in_ωB97M-V": {"set_by": "the products' parting", "ΔH_kJ_per_mol": 183, "log10_of_the_prefactor_of_exp(−ΔH/RT)_per_s": 19.3}}}, "species": [{"species": "La(NMe2)3", "name": "tris(dimethylamido)lanthanum", "formula": "C6H18LaN3", "spin": "singlet", "starts_relaxed": {"by the learned potential": 32, "by DFT, until clearly higher": 1}, "in_PBE0-D3(BJ)": {"bonds_to_the_centre": [{"ligand": "NMe2", "count": 3, "distances_Å": {"La–N": 2.275}, "bond_order": 0.96, "relaxed_force_constant_N_per_m": 180, "ligand's_intrinsic_charge_e": -0.37}], "angles_degrees": {"N–La–N": [120]}, "centre's_charge_e": {"intrinsic": 1.1, "Bader": 1.99}, "dipole_moment_D": 0.38, "highest_filled_level_eV": -5.25, "orbital_gap_eV": 4.17, "zero_point_energy_kJ_per_mol": 631.4, "entropy_at_298_K_J_per_mol_K": 539, "strongest_harmonic_infrared_bands_[cm⁻¹,km/mol]": [[962, 436], [1216, 183], [2938, 1014], [2961, 390], [3026, 212]], "atoms_Å": "La 0.000 0.000 0.000; C -1.720 2.699 -0.006; N -1.721 1.378 0.560; C -2.862 1.179 1.409; H -1.675 3.493 0.757; H -2.613 2.901 -0.620; H -0.850 2.845 -0.663; H -2.856 0.175 1.847; H -3.817 1.290 0.869; H -2.893 1.894 2.247; C 1.070 -3.141 0.742; N 0.052 -2.129 0.800; C -1.113 -2.602 1.497; H 1.959 -2.774 0.220; H 0.734 -4.048 0.212; H 1.397 -3.467 1.743; H -0.902 -2.887 2.541; H -1.892 -1.828 1.533; H -1.569 -3.483 1.016; C 2.811 -0.111 -1.528; N 1.773 0.816 -1.170; C 2.072 2.139 -1.643; H 3.790 0.153 -1.096; H 2.574 -1.124 -1.174; H 2.958 -0.187 -2.618; H 3.017 2.529 -1.230; H 1.285 2.845 -1.360; H 2.169 2.184 -2.740"}}, {"species": "LaH(NMe2)2", "name": "bis(dimethylamido)hydridolanthanum", "formula": "C4H13LaN2", "spin": "singlet", "starts_relaxed": {"by the learned potential": 32, "by DFT, until clearly higher": 1}, "in_PBE0-D3(BJ)": {"bonds_to_the_centre": [{"ligand": "H", "count": 1, "distances_Å": {"La–H": 2.162}, "bond_order": 0.84, "relaxed_force_constant_N_per_m": 89, "ligand's_intrinsic_charge_e": -0.39}, {"ligand": "NMe2", "count": 2, "distances_Å": {"La–N": 2.238}, "bond_order": 1.03, "relaxed_force_constant_N_per_m": 198, "ligand's_intrinsic_charge_e": -0.32}], "angles_degrees": {"H–La–N": [118], "N–La–N": [122]}, "centre's_charge_e": {"intrinsic": 1.03, "Bader": 1.95}, "dipole_moment_D": 2.69, "highest_filled_level_eV": -5.74, "orbital_gap_eV": 4.51, "zero_point_energy_kJ_per_mol": 432.5, "entropy_at_298_K_J_per_mol_K": 457, "strongest_harmonic_infrared_bands_[cm⁻¹,km/mol]": [[206, 271], [507, 300], [958, 265], [1246, 922], [2951, 319]], "atoms_Å": "La 0.000 0.000 0.000; H 1.851 1.032 -0.427; C -3.143 0.041 -1.237; N -1.764 0.433 -1.308; C -1.485 1.289 -2.430; H -3.316 -0.608 -0.370; H -3.821 0.903 -1.136; H -3.470 -0.516 -2.129; H -0.421 1.574 -2.446; H -2.059 2.228 -2.402; H -1.699 0.809 -3.397; C 0.943 -0.881 2.847; N -0.232 -0.938 2.019; C -1.344 -1.568 2.673; H 1.770 -0.384 2.315; H 1.308 -1.878 3.139; H 0.784 -0.312 3.776; H -1.129 -2.609 2.960; H -2.218 -1.589 2.013; H -1.645 -1.042 3.592"}}, {"species": "MeN=CH2", "name": "N-methylmethanimine", "formula": "C2H5N", "smiles": "C=NC", "spin": "singlet"}], "run_times": ["search over shapes, conformers and spins, with the learned potential OrbMol-v2, 3 runs (8 to 28 atoms): 23 to 214 s each on 4 vCPUs (AMD EPYC).", "PBE0-D3(BJ) relaxations and vibrations, in the DFT code (28 atoms): 346 s on 16 vCPUs (AMD EPYC).", "single points in four functionals, with PBE0's charges and bond orders, in the DFT code, 2 runs (28 atoms): 187 to 206 s each on 16 vCPUs (AMD EPYC).", "PBE0-D3(BJ) relaxations and vibrations, in the DFT code (20 atoms): 317 s on 8 vCPUs (AMD EPYC).", "single points in four functionals, with PBE0's charges and bond orders, in the DFT code (20 atoms): 215 s on 8 vCPUs (AMD EPYC).", "PBE0-D3(BJ) relaxations and vibrations, in the DFT code (8 atoms): 34 s on 4 vCPUs (AMD EPYC).", "single points in four functionals, with PBE0's charges and bond orders, in the DFT code (8 atoms): 23 s on 4 vCPUs (AMD EPYC).", "PBE0 single points without and with spin–orbit coupling, in the DFT code, 3 runs (20 to 28 atoms): 15 to 27 s each on 8 vCPUs (AMD EPYC).", "CCSD(T) in a triple-zeta basis, and MP2 in a quadruple-zeta one, in the DFT code, 2 runs (28 atoms): 57 to 62 s each on one H200.", "CCSD(T) in a triple-zeta basis, and MP2 in a quadruple-zeta one, in the DFT code (20 atoms): 480 s on 32 vCPUs (AMD EPYC).", "PBE0 single points without and with spin–orbit coupling, in the DFT code (8 atoms): 4 s on 4 vCPUs (AMD EPYC).", "CCSD(T) in a triple-zeta basis, and MP2 in a quadruple-zeta one, in the DFT code (8 atoms): 6 s on 8 vCPUs (AMD EPYC).", "search for the saddle point, with the learned potential OrbMol-v2 (28 atoms): 665 s on 4 vCPUs (AMD EPYC).", "PBE0-D3(BJ) saddle search and vibrations, in the DFT code (28 atoms): 1,643 s on 16 vCPUs (Intel Xeon)."]}